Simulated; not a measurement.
{"formula": "Mg2PtGa6", "space_group": "C2/m", "property": "orbital make-up of the electronic states", "method": {"name": "r²SCAN, with Löwdin's projections of the states", "program": "our DFT code", "known_error": "In our tests on 61 crystals, our DFT code and VASP agreed within 0.05 eV on a centre and 1 point on a share nine times in ten, but another choice of orbitals often changes a share by 10 to 60% of itself, and typically moves a centre by 0.1 eV, or by 0.3 for an early metal's d and 0.7 for a metal's p."}, "notes": ["Our DFT code projects the states on free atoms' orbitals, made orthogonal by Löwdin's method, and our own script averages over energy, so counts and shares are approximate.", "A shell's centre is the mean energy of the middle 80% of its filled states, over all its element's atoms, and its marks are the means around their 10% and 90% points. Its count includes its share of the bonds, so a formally empty shell has one too.", "Energies are from the Fermi level, and states are counted down to −12 eV, or −17 for Ga 4s and Ga 4p. A shell may have gaps between its marks, so its centre is a mean and needn't be a level. Weight in a distant band can pull a mark far out, and the centre too.", "Densities of states are of both spins, and are converged to about 5%, except beside narrow peaks and in dips. Those at the Fermi level are averaged over about 0.1 eV, so beside a steep edge they take in its tail.", "The rest of the states lies in shells that aren't named, such as most elements' outer s, or in no orbital, as between the atoms. Most metals' empty p shells aren't projected on, so their neighbours' counts and shares take in part of that weight.", "These states are calculated without spin–orbit coupling, which would split Pt 5d."], "structure": {"cell": {"a": 9.367, "b": 5.373, "c": 6.249, "beta": 90.41}, "sites": [["Mg", "4i", 0.3342, 0, 0.0872], ["Pt", "2a", 0, 0, 0], ["Ga", "4i", 0.1704, 0, 0.6726], ["Ga", "8j", 0.0864, 0.257, 0.3299]], "relaxed_in": "r²SCAN", "starting_structure": "a calculated one from the Alexandria database"}, "values": {"filled_shells": {"Pt 5d": {"electrons_per_atom": 9.0, "centre_eV": -4.17, "lower_mark_eV": -5.8, "upper_mark_eV": -2.3}, "Ga 4s": {"electrons_per_atom": 1.1, "centre_eV": -6.63, "lower_mark_eV": -10.9, "upper_mark_eV": -1.5}, "Ga 4p": {"electrons_per_atom": 2.3, "centre_eV": -4.19, "lower_mark_eV": -9.1, "upper_mark_eV": -0.8}}, "states_at_the_fermi_level_per_eV_per_atom": 0.31, "mean_states_per_eV_per_atom_in_ranges_from_the_fermi_level": {"−1.5 to 0 eV": 0.31, "−0.3 to 0 eV": 0.32, "0 to 0.3 eV": 0.31, "0 to 1.5 eV": 0.31}, "shares_at_the_fermi_level_percent": {"Ga 4p": 57, "Ga 4s": 21, "Pt 5d": 8, "the rest": 14}, "states_at_the_fermi_level_per_eV_per_atom_of_its_element": {"Pt 5d": 0.23, "Ga 4s": 0.099, "Ga 4p": 0.26}}, "ground_state": {"method": "r²SCAN", "program": "our DFT code", "energy_above_hull_meV_per_atom": 85, "magnetic_order": "none"}, "notes_on_the_results": {"notes": ["Within 1.5 eV of the Fermi level the density of states, per eV and atom and averaged over about 0.1 eV, is highest (0.37) at −1.20 eV. Within 1.5 eV of the Fermi level it is lowest (0.23) at +0.75 eV.", "The remaining notes are on the crystal's structure and ground state.", "The crystal's structure is within 0.1 Å of space group P-3m1."]}, "run_times": {"this_property": ["Our DFT code, r²SCAN single point with density of states (9 atoms, 384 k-points, 2,156-point k-mesh for the density of states): 61 s on 16 vCPUs (Intel Xeon)."]}}